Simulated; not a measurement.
{"formula": "Zn2In3Ga4", "space_group": "P-1", "property": "orbital make-up of the electronic states", "method": {"name": "r²SCAN, with Löwdin's projections of the states", "program": "our DFT code", "known_error": "In our tests on 61 crystals, our DFT code and VASP agreed within 0.05 eV on a centre and 1 point on a share nine times in ten, but another choice of orbitals often changes a share by 10 to 60% of itself, and typically moves a centre by 0.1 eV, or by 0.3 for an early metal's d and 0.7 for a metal's p."}, "notes": ["Our DFT code projects the states on free atoms' orbitals, made orthogonal by Löwdin's method, and our own script averages over energy, so counts and shares are approximate.", "A shell's centre is the mean energy of the middle 80% of its filled states, over all its element's atoms, and its marks are the means around their 10% and 90% points. Its count includes its share of the bonds, so a formally empty shell has one too.", "In our tests against measurement (in arXiv:1505.05245 and arXiv:2007.11150), r²SCAN put the d states of Zn and Cd 1.6 to 3.2 eV too high.", "Energies are from the Fermi level, and states are counted down to −17 eV. A shell may have gaps between its marks, so its centre is a mean and needn't be a level. Weight in a distant band can pull a mark far out, and the centre too.", "Densities of states are of both spins, and are converged to about 5%, except beside narrow peaks and in dips. Those at the Fermi level are averaged over about 0.1 eV, so beside a steep edge they take in its tail.", "The rest of the states lies in shells that aren't named, such as most elements' outer s, or in no orbital, as between the atoms. Most metals' empty p shells aren't projected on, so their neighbours' counts and shares take in part of that weight.", "These states are calculated without spin–orbit coupling, which would split In 5p.", "The remaining notes are on the crystal's structure and ground state.", "The crystal's structure is within 0.1 Å of space group C2/m."], "caution": "The crystal's structure or ground state is in some doubt; see the notes after the results.", "values": {"filled_shells": {"Zn 3d": {"electrons_per_atom": 9.9, "centre_eV": -7.79, "lower_mark_eV": -8.1, "upper_mark_eV": -7.5}, "In 5s": {"electrons_per_atom": 1.3, "centre_eV": -4.48, "lower_mark_eV": -8.2, "upper_mark_eV": -1.1}, "In 5p": {"electrons_per_atom": 1.6, "centre_eV": -3.54, "lower_mark_eV": -8.5, "upper_mark_eV": -0.6}, "Ga 4s": {"electrons_per_atom": 1.3, "centre_eV": -6.11, "lower_mark_eV": -9.7, "upper_mark_eV": -1.7}, "Ga 4p": {"electrons_per_atom": 2.3, "centre_eV": -3.53, "lower_mark_eV": -8.1, "upper_mark_eV": -0.6}}, "states_at_the_fermi_level_per_eV_per_atom": 0.33, "mean_states_per_eV_per_atom_in_ranges_from_the_fermi_level": {"−1.5 to 0 eV": 0.38, "−0.3 to 0 eV": 0.35, "0 to 0.3 eV": 0.33, "0 to 1.5 eV": 0.37}, "shares_at_the_fermi_level_percent": {"Ga 4p": 44, "In 5p": 27, "In 5s": 12, "Ga 4s": 9, "Zn 3d": 1, "the rest": 8}, "states_at_the_fermi_level_per_eV_per_atom_of_its_element": {"Zn 3d": 0.01, "In 5s": 0.11, "In 5p": 0.26, "Ga 4s": 0.067, "Ga 4p": 0.33}}, "structure": {"cell": {"a": 4.228, "b": 6.364, "c": 8.068, "alpha": 108.36, "beta": 90.18, "gamma": 109.38}, "sites": [["Zn", "2i", 0.3422, 0.6857, 0.2372], ["In", "1a", 0, 0, 0], ["In", "2i", 0.3614, 0.7222, 0.6012], ["Ga", "2i", 0.038, 0.0753, 0.6685], ["Ga", "2i", 0.2798, 0.5581, 0.8954]], "relaxed_in": "r²SCAN", "starting_structure": "a calculated one from the Alexandria database"}, "ground_state": {"method": "r²SCAN", "program": "our DFT code", "energy_above_hull_meV_per_atom": 85, "magnetic_order": "none"}, "notes_on_the_results": {"notes": ["Within 1.5 eV of the Fermi level the density of states, per eV and atom and averaged over about 0.1 eV, is highest (0.45) at +1.40 eV. Within 1.5 eV of the Fermi level it is lowest (0.31) at +0.45 eV.", "The remaining notes are on the crystal's structure and ground state.", "The crystal's relaxation moved far from the starting structure."]}, "run_times": {"this_property": ["Our DFT code, r²SCAN single point with density of states (9 atoms, 315 k-points, 1,836-point k-mesh for the density of states): 1.8 min on 16 vCPUs (Intel Xeon)."]}}